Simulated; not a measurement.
{"formula": "AgSbF6", "space_group": "Ia-3", "property": "point defect", "of": {"defect": "interstitial F"}, "method": {"name": "HSE06 supercell at one k-point, with the atoms held where r²SCAN left them after a search in PBEsol, and corrected for its size", "program": "VASP 6.6.1, with our DFT code for the band gap and the permittivities, and pydefect 0.10.1 for the correction", "known_error": "This sort of defect wasn't checked systematically, but donors' levels deeper than 0.1 eV were 0.3 eV from measured ones on average, and anion vacancies' 0.5 eV; it binds localised holes less deeply than our study in r²SCAN, by up to 2 eV in the widest gaps."}, "notes": ["Only its likeliest places were calculated, so a lower one may have been missed. Only the nearest neighbours are listed, so longer bonds may be left out.", "The remaining notes are on the crystal's structure and ground state.", "r²SCAN puts Cu's and Ag's filled d levels too high, so such a compound's gap is typically 1 to 2 eV too narrow, and can close.", "With spin–orbit coupling a gap in r²SCAN is usually too narrow, so it needn't be nearer the real one than the gap without."], "caution": "Some of these results are doubtful; see the notes after them.", "structure": {"cell": {"a": 9.72}, "sites": [["Ag", "8a", 0, 0, 0], ["Sb", "8b", 0.25, 0.25, 0.25], ["F", "48e", 0.1039, 0.1361, 0.3118]], "relaxed_in": "r²SCAN", "starting_structure": "a measured one from the Crystallography Open Database"}, "values": {"host_band_gap_eV": 3.73, "stable_charges": [0, -1], "further_charges_may_be_stable": true, "transition_levels": [{"charges": "0/-1", "above_valence_band_eV": null, "below_conduction_band_eV": null}]}, "ground_state": {"method": "r²SCAN", "program": "our DFT code", "energy_above_hull_meV_per_atom": 0, "magnetic_order": "none"}, "notes_on_the_results": {"notes": ["From another starting structure this defect rearranged the whole cell, so a lower form exists, its energies are upper limits, and its levels may be wrong.", "Charges from +1 to −1 were calculated, in a supercell of 64 atoms whose images lie 9.7 Å apart. There, at one mean-value k-point, away from Γ, VASP relaxed ten defect structures with PBEsol, and then, with r²SCAN, the best at each charge that the defect held. A relaxation stops, often at its first step in the second functional, once it is predicted to gain under 4 meV more in the first or 8 meV in the second, and that gain is counted. One that runs out of steps may have up to 50 meV left. The size correction (after Kumagai and Oba) uses a static permittivity taken as 10.2. In our DFT code's perturbation theory with r²SCAN a polar vibration is too near zero in frequency to fix the permittivity, and that vibration is taken as real and very soft.", "VASP then ran HSE06 on two of the defect's structures and on the perfect cell, with the atoms held. Those are the states that were stable in r²SCAN or might become so, and the hybrid hasn't tested any other charge. The valence-band top is the perfect cell's highest level, moved by r²SCAN's step from its k-point to the true top, and the gap of 3.7 eV is HSE06's by our DFT code. These values leave out spin–orbit coupling, which narrows the ground state's gap by 0.15 eV.", "As the Fermi level rises through the gap, the defect's charge goes from 0 to −1. (0/−1) isn't settled: at a charge of 0, the study in r²SCAN, with self-interaction taken out, traps its hole, and the hybrid binds it less than that study does, and by under 0.6 eV if at all, on a structure from that study. It isn't known whether the defect can turn positive.", "Counting from the valence-band top, the study from r²SCAN's energies, in the same gap, has (0/−1) at 1.79 eV. That study's energy at a charge of 0 isn't plain r²SCAN's, whose self-interaction tends to spread a carrier. The trapped hole's energy is taken from its orbital, as calculated in the same structure without that carrier.", "At a charge of −1, it has 1 Sb at 2.00 Å, 2 F at 2.29 to 2.33 Å and 1 Ag at 2.36 Å, and 2 F atoms have moved 0.8 Å away from it.", "With self-interaction taken out, the study in r²SCAN traps a hole 1.79 eV from the valence-band top, at a charge of 0. Methods can differ by half an eV or more on such a carrier, even on one structure.", "At a charge of +1 at least one starting structure didn't settle, or rearranged the whole cell, and is left out.", "These further numbers aren't settled. A state at a charge of 0 isn't counted, since a carrier is bound less than in r²SCAN with its self-interaction taken out. If it is counted, then by HSE06's own states, at 0 and −1, (0/−1) lies 0.52 eV above the valence-band top.", "No starting structure put a second hole into the first one's distortion, so a state with two may lie lower than any here, which would deepen its level or add one.", "HSE06 often makes so wide a gap too narrow, by a few tenths of an eV or, in the widest, by over 2 eV, so levels may lie further from one edge or both than is given, and one just inside the true gap may be missed.", "The remaining notes are on the crystal's structure and ground state.", "Learned potentials relaxed some other structures of this formula and put them higher, and DFT didn't calculate them, so one may still be lower.", "The ground state's band edges weren't searched for again with spin–orbit coupling, so its gap with that may be too wide."]}, "run_times": {"this_property": ["Our DFT code, r²SCAN single point (32 atoms, 5×5×5 k-mesh): 13 s on 16 vCPUs (Intel Xeon).", "Our DFT code, HSE06 single point (32 atoms, 3×3×3 k-mesh): 46 s on 16 vCPUs (Intel Xeon).", "Our DFT code, r²SCAN single point with band energies (32 atoms, 4×4×4 k-mesh, bands at 4 k-points): 21 s on 4 vCPUs (Intel Xeon).", "Our DFT code, r²SCAN DFPT Γ-point phonons, permittivity and Born charges with their ground state (32 atoms, 32 k-points, further k-points of its own for the field's response): 2.2 min on 16 vCPUs (AMD EPYC).", "pydefect, finite-size charge corrections, 18 runs: 2 to 4 s each on 4 vCPUs, summing to 42 s.", "Its runs, timed or not, include those on the perfect crystal, and the semilocal search for the defect's structures."]}}